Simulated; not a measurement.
{"formula": "Na2BePH", "space_group": "P2_1/m", "property": "orbital make-up of the electronic states", "method": {"name": "r²SCAN, with Löwdin's projections of the states", "program": "our DFT code", "known_error": "In our tests on 61 crystals, our DFT code and VASP agreed within 0.05 eV on a centre and 1 point on a share nine times in ten, but another choice of orbitals often changes a share by 10 to 60% of itself, and typically moves a centre by 0.1 eV, or by 0.3 for an early metal's d and 0.7 for a metal's p."}, "notes": ["Our DFT code projects the states on free atoms' orbitals, made orthogonal by Löwdin's method, and our own script averages over energy, so counts and shares are approximate.", "A shell's centre is the mean energy of the middle 80% of its filled states, over all its element's atoms, and its marks are the means around their 10% and 90% points. Its count includes its share of the bonds, so a formally empty shell has one too.", "Energies are from the valence-band top, and states are counted down to −12 eV, or −17 for P 3p. A shell may have gaps between its marks, so its centre is a mean and needn't be a level. Weight in a distant band can pull a mark far out, and the centre too.", "The shares of the highest filled and the lowest empty state are means over any states that are degenerate with them. Those within 0.3 eV can differ, since a flatter band nearby can outweigh that state.", "The remaining notes are on the crystal's structure and ground state.", "The gap in r²SCAN is typically 20 to 30% too narrow, by our tests."], "caution": "Some of these results are doubtful; see the notes after them.", "values": {"filled_shells": {"P 3p": {"electrons_per_atom": 4.2, "centre_eV": -1.22, "lower_mark_eV": -3.3, "upper_mark_eV": -0.3}, "H 1s": {"electrons_per_atom": 1.2, "centre_eV": -4.05, "lower_mark_eV": -4.9, "upper_mark_eV": -1.0}}, "shares_within_0.3_eV_of_the_valence_band_top_percent": {"P 3p": 86, "H 1s": 6, "the rest": 8}, "shares_within_0.3_eV_of_the_conduction_band_bottom_percent": {"P 3p": 4, "the rest": 96}, "shares_of_the_highest_filled_state_percent": {"P 3p": 79, "H 1s": 16, "the rest": 5}, "shares_of_the_lowest_empty_state_percent": {"the rest": 100}}, "structure": {"cell": {"a": 5.847, "b": 3.672, "c": 8.123, "beta": 109.74}, "sites": [["Na", "2e", 0.1817, 0.25, 0.4077], ["Na", "2e", 0.2246, 0.25, 0.9515], ["Be", "2e", 0.5483, 0.25, 0.7575], ["P", "2e", 0.6374, 0.25, 0.2861], ["H", "2e", 0.8142, 0.25, 0.8342]], "relaxed_in": "r²SCAN", "starting_structure": "a calculated one from the Alexandria database"}, "ground_state": {"method": "r²SCAN", "program": "our DFT code", "energy_above_hull_meV_per_atom": 32, "magnetic_order": "none"}, "notes_on_the_results": {"notes": ["The rest of the states lies in shells that aren't named, such as most elements' outer s, or in no orbital, as between the atoms. At the conduction-band bottom it is so large that the named shells are a poor description. Most metals' empty p shells aren't projected on, so their neighbours' counts and shares take in part of that weight."]}, "run_times": {"this_property": ["Our DFT code, r²SCAN single point with density of states (10 atoms, 140 k-points, 1,200-point k-mesh for the density of states): 14 s on 16 vCPUs (Intel Xeon)."]}}